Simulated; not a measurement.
{"material": "amorphous La₀.₆Nb₀.₄O₁.₉ on GaN", "family": "amorphous insulators on GaN and silicon carbide", "design": {"channel": "GaN", "host": "La", "guest": "Nb", "share": 0.4, "nitrogen": 0}, "what": "one cell of amorphous La₀.₆Nb₀.₄O₁.₉", "formula": "La19Nb13O61", "method": "Quenched from the melt with the learned potential PET-MAD, which also gave the vibrations, and relaxed with its cell in r²SCAN (our DFT code). The gap with vibrations is from one snapshot, so its difference from the gap at rest is noisy. A gap is at Γ. It passes over one filled level for every 20 anions, and up to as many empty ones that are spread over fewer than ten atoms. The optical permittivity is from r²SCAN in VASP.", "check_against_measurements": {"summary": "Barriers for holes were compared with 18 photoemission values from three groups, mostly of simple oxides on GaN. A change of insulator within one group's values was 0.63 eV off, against 1.03 eV for predicting no change, but among the metal oxides alone it was hardly better than predicting no change. Barriers for electrons failed the same check (1.6 eV off, no better than no change), and oxynitrides, the interface's own dipole and the other properties are unchecked.", "properties": {"barrier for holes": {"bar": "missed, with an error in a change of 0.63 eV, where 0.5 was allowed and predicting no change gives 1.03", "least_change_taken_as_resolved": "0.65 eV"}}, "failed": {"barrier for electrons": "an error in a change of 1.63 eV, against a bar of 0.50 and 1.60 for predicting no change"}}, "known_limit": "Against 12 measured cases on GaN and SiC, ten of this method's conduction edges were within about 0.8 eV, as often high as low. MgO's was about 3 eV too low, and that of an oxide of Al and Ti 1.5 eV too high. So a change in the barrier for electrons between insulators was no better than predicting none.", "caveats": ["By our own rule, a cell is partly crystallised if its cations' strongest Bragg peak is over half a perfect crystal's. Glassy ones have 0.15 to 0.4 of it, and some lie between.", "The hybrid's gaps of these glasses can miss those of real films by about 2 eV either way. Silica's is 9.9 eV against a measured 8.9 (Afanas'ev and Stesmans, 2000), and MgO's barriers on GaN are 2.3 eV for holes and 0.1 for electrons, against a measured 1.2 and 2.8 (Supardan and colleagues, 2019)."], "quench_ps": 14.4, "partly_crystallised": false, "density_g_cm3": 5.82, "optical_permittivity_zz": 4.547, "gap_ev": {"r2scan": 3.89, "hse06": 4.957, "dielectric_dependent_pbe0": 5.451, "dielectric_dependent_pbe0_with_vibrations": 5.098}, "cations": {"La": {"anions_around": 7.579, "median_bond_angstrom": 2.515}, "Nb": {"anions_around": 5.615, "median_bond_angstrom": 1.964}}, "largest_force_left_ev_angstrom": 0.057, "structure_from_learned_potential": {"lattice_angstrom": [[11.154, 0.0, 0.0], [0.0, 11.154, 0.0], [0.0, 0.0, 11.154]], "sites_fractional": [["O", 0.0038, 0.5752, 0.0942], ["La", 0.1033, 0.202, 0.1058], ["O", 0.7456, 0.2985, 0.0328], ["O", 0.0087, 0.8897, 0.2331], ["O", 0.5636, 0.664, 0.2936], ["O", 0.6949, 0.8941, 0.5935], ["O", 0.5948, 0.082, 0.6799], ["O", 0.4407, 0.6651, 0.0759], ["La", 0.2096, 0.1212, 0.6526], ["Nb", 0.001, 0.618, 0.9346], ["La", 0.7603, 0.763, 0.7912], ["Nb", 0.541, 0.3573, 0.313], ["O", 0.1848, 0.3519, 0.2316], ["O", 0.6855, 0.7684, 0.9981], ["O", 0.4065, 0.47, 0.9011], ["La", 0.0308, 0.6873, 0.3035], ["Nb", 0.5234, 0.9318, 0.5977], ["La", 0.3912, 0.7074, 0.8648], ["O", 0.6362, 0.1997, 0.2613], ["O", 0.1536, 0.2582, 0.4888], ["O", 0.7568, 0.0082, 0.8581], ["O", 0.6668, 0.5354, 0.0842], ["O", 0.593, 0.634, 0.8033], ["La", 0.3518, 0.6759, 0.3719], ["O", 0.254, 0.4878, 0.4597], ["Nb", 0.7942, 0.1917, 0.3433], ["Nb", 0.5979, 0.6821, 0.1269], ["La", 0.3252, 0.0622, 0.3619], ["O", 0.158, 0.7194, 0.4879], ["O", 0.6464, 0.4129, 0.6703], ["O", 0.1646, 0.3106, 0.7817], ["O", 0.9659, 0.4043, 0.6823], ["La", 0.8395, 0.4444, 0.1599], ["La", 0.0617, 0.941, 0.8766], ["O", 0.3917, 0.0449, 0.5636], ["La", 0.8278, 0.88, 0.1116], ["O", 0.7352, 0.6358, 0.5543], ["O", 0.5221, 0.2603, 0.8672], ["La", 0.8108, 0.4468, 0.5391], ["O", 0.9193, 0.1034, 0.4502], ["O", 0.9148, 0.2584, 0.2501], ["O", 0.4338, 0.0552, 0.1747], ["O", 0.2654, 0.2995, 0.0006], ["Nb", 0.5882, 0.0276, 0.2295], ["Nb", 0.9961, 0.2948, 0.8049], ["O", 0.9317, 0.8915, 0.7011], ["O", 0.821, 0.7026, 0.2385], ["O", 0.7248, 0.3896, 0.3287], ["O", 0.8158, 0.2355, 0.8129], ["O", 0.4562, 0.4197, 0.1922], ["Nb", 0.7923, 0.1494, 0.966], ["O", 0.1929, 0.019, 0.0399], ["Nb", 0.2869, 0.8907, 0.0895], ["La", 0.8129, 0.0668, 0.6551], ["O", 0.335, 0.1312, 0.8175], ["O", 0.4949, 0.7873, 0.5083], ["O", 0.9525, 0.8397, 0.4603], ["O", 0.5512, 0.997, 0.3906], ["O", 0.2019, 0.7782, 0.0025], ["O", 0.0351, 0.6767, 0.6998], ["O", 0.989, 0.3302, 0.9672], ["La", 0.1828, 0.5115, 0.6684], ["Nb", 0.0216, 0.9913, 0.3726], ["O", 0.4922, 0.8713, 0.7495], ["O", 0.3399, 0.6346, 0.6835], ["La", 0.5207, 0.0438, 0.8854], ["La", 0.529, 0.5848, 0.612], ["La", 0.2799, 0.4961, 0.085], ["O", 0.7386, 0.2309, 0.5033], ["La", 0.525, 0.2551, 0.5948], ["O", 0.9963, 0.4742, 0.3929], ["O", 0.3627, 0.3534, 0.6837], ["O", 0.7825, 0.0269, 0.2829], ["Nb", 0.0665, 0.8096, 0.6037], ["O", 0.4184, 0.8908, 0.9889], ["O", 0.442, 0.2408, 0.3887], ["Nb", 0.3549, 0.3079, 0.8543], ["O", 0.2139, 0.6125, 0.2435], ["O", 0.8594, 0.5567, 0.875], ["O", 0.1733, 0.898, 0.709], ["O", 0.6703, 0.0657, 0.0602], ["O", 0.0185, 0.1268, 0.7601], ["La", 0.6431, 0.4365, 0.8853], ["O", 0.943, 0.7814, 0.939], ["O", 0.5179, 0.4564, 0.4449], ["La", 0.7096, 0.7827, 0.4062], ["O", 0.1455, 0.9735, 0.4852], ["O", 0.6265, 0.8637, 0.1979], ["O", 0.1267, 0.093, 0.2852], ["O", 0.15, 0.5575, 0.8863], ["O", 0.3011, 0.8616, 0.2568], ["Nb", 0.1443, 0.3886, 0.3883], ["O", 0.9325, 0.0781, 0.024]]}, "structure_after_r2scan": {"lattice_angstrom": [[10.783, -0.131, -0.189], [-0.131, 11.357, 0.15], [-0.189, 0.15, 11.244]], "sites_fractional": [["O", 0.0129, 0.5903, 0.0998], ["La", 0.1113, 0.1989, 0.1071], ["O", 0.7471, 0.2923, 0.0339], ["O", 0.989, 0.8798, 0.2252], ["O", 0.574, 0.6505, 0.3213], ["O", 0.6889, 0.8955, 0.5966], ["O", 0.5844, 0.0804, 0.6753], ["O", 0.4359, 0.6561, 0.1162], ["La", 0.1879, 0.1348, 0.6311], ["Nb", 0.014, 0.6376, 0.9415], ["La", 0.7872, 0.7392, 0.7436], ["Nb", 0.5527, 0.3383, 0.3175], ["O", 0.1874, 0.3503, 0.2309], ["O", 0.6535, 0.7457, 0.0106], ["O", 0.4251, 0.4692, 0.9162], ["La", 0.0232, 0.6879, 0.3051], ["Nb", 0.5104, 0.9268, 0.6001], ["La", 0.4366, 0.6994, 0.8853], ["O", 0.641, 0.1854, 0.2627], ["O", 0.1805, 0.2864, 0.4805], ["O", 0.7457, 0.019, 0.8612], ["O", 0.6662, 0.5129, 0.0957], ["O", 0.6068, 0.6281, 0.7879], ["La", 0.3657, 0.6831, 0.3458], ["O", 0.2929, 0.5104, 0.4737], ["Nb", 0.8073, 0.1945, 0.3475], ["Nb", 0.6177, 0.6561, 0.151], ["La", 0.3168, 0.048, 0.3609], ["O", 0.1449, 0.7168, 0.5014], ["O", 0.6505, 0.4087, 0.6749], ["O", 0.1673, 0.33, 0.7732], ["O", 0.9517, 0.4155, 0.6863], ["La", 0.8602, 0.4316, 0.1475], ["La", 0.0556, 0.9488, 0.8673], ["O", 0.3762, 0.0341, 0.559], ["La", 0.8105, 0.8767, 0.0897], ["O", 0.74, 0.6415, 0.5599], ["O", 0.5247, 0.2594, 0.8707], ["La", 0.7953, 0.4462, 0.5277], ["O", 0.9297, 0.115, 0.4579], ["O", 0.9266, 0.2502, 0.2419], ["O", 0.4218, 0.0399, 0.1727], ["O", 0.2693, 0.2987, 0.9941], ["Nb", 0.5837, 0.0202, 0.2265], ["Nb", 0.9958, 0.3071, 0.8056], ["O", 0.9296, 0.9076, 0.6848], ["O", 0.7983, 0.6902, 0.2252], ["O", 0.7467, 0.3723, 0.3185], ["O", 0.8131, 0.241, 0.8156], ["O", 0.4543, 0.4155, 0.2124], ["Nb", 0.7916, 0.15, 0.9655], ["O", 0.1975, 0.0228, 0.0258], ["Nb", 0.2782, 0.8893, 0.0825], ["La", 0.8033, 0.0774, 0.6554], ["O", 0.3358, 0.1536, 0.7837], ["O", 0.4783, 0.7854, 0.5125], ["O", 0.937, 0.8376, 0.4515], ["O", 0.549, 0.9872, 0.3881], ["O", 0.1751, 0.7841, 0.9998], ["O", 0.0235, 0.6984, 0.7108], ["O", 0.9944, 0.3297, 0.9704], ["La", 0.1754, 0.5392, 0.668], ["Nb", 0.9923, 0.9862, 0.3578], ["O", 0.4825, 0.8735, 0.7525], ["O", 0.3445, 0.6424, 0.7098], ["La", 0.5081, 0.0459, 0.8767], ["La", 0.5085, 0.5702, 0.6082], ["La", 0.2827, 0.488, 0.0868], ["O", 0.735, 0.2302, 0.5017], ["La", 0.5122, 0.2565, 0.5996], ["O", 0.0119, 0.4821, 0.4009], ["O", 0.3803, 0.3903, 0.6907], ["O", 0.8047, 0.0223, 0.2946], ["Nb", 0.0671, 0.8262, 0.5988], ["O", 0.4154, 0.8858, 0.9895], ["O", 0.4431, 0.2286, 0.3895], ["Nb", 0.3577, 0.3197, 0.8497], ["O", 0.2022, 0.5777, 0.2652], ["O", 0.8734, 0.5562, 0.8889], ["O", 0.1738, 0.913, 0.7046], ["O", 0.6674, 0.0585, 0.0642], ["O", 0.0159, 0.1422, 0.7586], ["La", 0.6561, 0.4326, 0.8804], ["O", 0.9273, 0.7912, 0.9287], ["O", 0.5621, 0.4262, 0.4554], ["La", 0.704, 0.7949, 0.4118], ["O", 0.1265, 0.9709, 0.4805], ["O", 0.6255, 0.8614, 0.2071], ["O", 0.115, 0.0771, 0.2781], ["O", 0.1559, 0.5637, 0.8932], ["O", 0.2769, 0.853, 0.25], ["Nb", 0.1727, 0.4213, 0.3812], ["O", 0.9351, 0.0756, 0.0221]]}, "run_times": ["r²SCAN and HSE06 on the channel's crystal in our DFT code (4 atoms): 11 s on 16 vCPUs (Intel Xeon).", "melt, quench and vibrations of the glass with PET-MAD, 6 runs (93 atoms): 1,767 to 1,867 s each on 4 vCPUs (AMD EPYC).", "r²SCAN relaxation of the glass in our DFT code, 6 runs (93 atoms): 108 to 1,068 s each on 16 vCPUs (AMD EPYC, Intel Xeon).", "levels of the glass in our DFT code, once with HSE06 and twice with dielectric-dependent PBE0, 6 runs (93 atoms): 224 to 519 s each on 16 vCPUs (AMD EPYC, Intel Xeon).", "melt and quench of the insulator on the channel with PET-MAD, 10 runs (276 atoms): 713 to 1,403 s each on 16 vCPUs (AMD EPYC, Intel Xeon).", "r²SCAN relaxation of the stack in our DFT code, 10 runs (366 atoms): 435 to 1,606 s each on 16 vCPUs (AMD EPYC, Intel Xeon)."]}